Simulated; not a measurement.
{"formula": "Li4SrBr6", "space_group": "Cmcm", "property": "relaxed structure and formation energy", "method": {"name": "r²SCAN", "program": "dft", "known_error": "On oxides and halides in our tests, it missed measured formation enthalpies by 0.07 eV per atom and volumes by 1% on average. Its competing phases and elements may have used any of our builds. Put on one zero, their energies agreed within 0.13 meV per atom in nine of ten, but about one magnetic run in fifty ended in another state."}, "notes": ["A learned potential took the relaxation's first steps, and DFT finished it. No distortion of lower symmetry was looked for, except any that an order of spins or orbitals brings, so the crystal may be unstable against one.", "The hull is built from a list of measured and predicted phases of these elements, in the same method. Most of those were relaxed by a learned potential and then loosely by DFT, which in a few left the potential's cell as it was.", "A label such as Li1 counts that element's sites, in the structure's order.", "Our list of phases has no other structure of this formula, so none was compared.", "The gap of a halide in r²SCAN is typically 25 to 35% too narrow, by our tests."], "values": {"formation_energy_eV_per_atom": -1.911, "energy_above_hull_meV_per_atom": 17, "cohesive_energy_eV_per_atom": 3.37, "band_gap_eV": 5.04, "gap_is_direct": false, "least_direct_gap_eV": 5.14, "density_g_per_cm3": 3.78, "volume_Å3_per_atom": 23.78, "magnetic_order": "none", "dimensions_of_bonding": 3, "is_polar": false, "nearest_neighbours_Å": {"Li–Br": 2.62, "Sr–Br": 3.03}, "neighbours": {"Li1 and Li2": "6 Br at 2.62 to 2.87 Å [LiBr₆ octahedron, angles 85 to 96°]", "Sr": "8 Br (2 at 3.03, 4 at 3.10 and 2 at 3.61 Å) [1 more Br at 4.24 Å]", "Br1": "6 Li (2 at 2.70 and 4 at 2.81 Å)", "Br2": "2 Li at 2.72 Å (142° apart) and 2 Sr at 3.03 Å", "Br3": "5 Li (1 at 2.68, 2 at 2.73 and 2 at 2.85 Å) and 1 Sr at 3.61 Å", "Br4": "3 Li (1 at 2.62 and 2 at 2.87 Å) and 2 Sr at 3.10 Å"}, "shortest_distances_of_other_pairs_Å": {"Li–Li": 3.79}, "lowest_mixture_of_other_formulas": [{"formula": "LiBr", "space_group": "P6_3mc", "share_of_atoms": 0.545, "formation_energy_eV_per_atom": -1.743, "structure_is_from": "the Materials Project"}, {"formula": "LiSrBr3", "space_group": "Pnma", "share_of_atoms": 0.455, "formation_energy_eV_per_atom": -2.15, "structure_is_from": "our own calculations"}], "energy_above_that_mixture_meV_per_atom": 17}, "structure": {"cell": {"a": 4.057, "b": 12.987, "c": 19.857}, "sites": [["Li", "8f", 0, 0.0962, 0.1206], ["Li", "8f", 0, 0.362, 0.0383], ["Sr", "4c", 0, 0.8381, 0.25], ["Br", "4a", 0, 0, 0], ["Br", "4c", 0, 0.1644, 0.25], ["Br", "8f", 0, 0.2753, 0.584], ["Br", "8f", 0, 0.4499, 0.1571]], "relaxed_in": "r²SCAN", "before_relaxation": {"source": "a calculated one from the Alexandria database", "space_group": "Cmcm", "cell": {"a": 4.086, "b": 13.086, "c": 20.014}, "sites": [["Li", "8f", 0, 0.098, 0.1202], ["Li", "8f", 0, 0.3624, 0.038], ["Sr", "4c", 0, 0.839, 0.25], ["Br", "4a", 0, 0, 0], ["Br", "4c", 0, 0.1661, 0.25], ["Br", "8f", 0, 0.2758, 0.5833], ["Br", "8f", 0, 0.4499, 0.157]]}}, "notes_on_the_results": {"notes": ["Through its 6 Br, Li1 shares edges with 7 Li and 3 Sr, and corners with 4 Li (Li–Br–Li 142 to 180°) and 2 Sr. Through its 6 Br, Li2 shares edges with 10 Li and 2 Sr, and corners with 4 Li (Li–Br–Li 176 to 180°) and 1 Sr. Through its 8 Br, Sr shares faces with 2 Sr, edges with 10 Li, and corners with 6 Li.", "The formation energy is relative to bcc Li, fcc Sr (ferromagnetic in r²SCAN, unlike the real metal; the moments lower that metal by about 8 meV per Sr atom) and solid Br₂.", "The LiBr in the mixture lies 7 meV per atom below its usual form, which is in space group Fm-3m (COD 9008664).", "The relaxed crystal is itself among the listed phases, one from Alexandria.", "No moments survive from a start with parallel spins.", "The band gap is indirect, from Γ to the zone-boundary point k = (0, 1, 0). The least direct gap lies at the zone-boundary point k = (0, 1, 0). Here k is in the reciprocal axes of the conventional cell."]}, "run_times": {"relaxation_and_ground_state": ["The learned potential PET-MAD, first guess at the structure, which DFT may not use (22 atoms): 17 s on 4 vCPUs (AMD EPYC).", "r²SCAN single point (22 atoms, 24 k-points, spin-polarised): 16 s on 4 vCPUs (Intel Xeon).", "r²SCAN single point (22 atoms, 80 k-points): 9 s on 16 vCPUs (AMD EPYC).", "r²SCAN relaxation (22 atoms, 24 k-points, 4 steps): 6 s on 16 vCPUs (AMD EPYC).", "r²SCAN single point with band energies (22 atoms, 24 k-points, bands at 38 k-points): 9 s on 16 vCPUs (AMD EPYC).", "r²SCAN single point with band energies, 2 runs (22 atoms, 24 k-points, bands at 8 k-points): 14 to 16 s each on 4 vCPUs (AMD EPYC).", "Together these used 11 vCPU-minutes."]}}